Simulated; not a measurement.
{"formula": "Ti2Fe2CoPtAl2", "space_group": "P-4m2", "property": "orbital make-up of the electronic states", "method": {"name": "r²SCAN, with Löwdin's projections of the states", "program": "our DFT code", "known_error": "In our tests on 61 crystals, our DFT code and VASP agreed within 0.05 eV on a centre and 1 point on a share nine times in ten, but another choice of orbitals often changes a share by 10 to 60% of itself, and typically moves a centre by 0.1 eV, or by 0.3 for an early metal's d and 0.7 for a metal's p."}, "notes": ["Our DFT code projects the states on free atoms' orbitals, made orthogonal by Löwdin's method, and our own script averages over energy, so counts and shares are approximate.", "A shell's centre is the mean energy of the middle 80% of its filled states, over all its element's atoms, and its marks are the means around their 10% and 90% points. Its count includes its share of the bonds, so a formally empty shell has one too.", "Energies are from the Fermi level, and states are counted down to −12 eV, or −17 for Ti 3d and Al 3p. A shell may have gaps between its marks, so its centre is a mean and needn't be a level. Weight in a distant band can pull a mark far out, and the centre too.", "Densities of states are of both spins, and are converged to about 5%, except beside narrow peaks and in dips. Those at the Fermi level are averaged over about 0.1 eV, so beside a steep edge they take in its tail.", "The rest of the states lies in shells that aren't named, such as most elements' outer s, or in no orbital, as between the atoms. Most metals' empty p shells aren't projected on, so their neighbours' counts and shares take in part of that weight.", "These states are calculated without spin–orbit coupling, which would split Pt 5d.", "The remaining notes are on the crystal's structure and ground state.", "r²SCAN puts the magnetic metals Cr, Fe and Co too low in energy beside many of their compounds, so one that has been made can seem unstable, most of all where that element is among its competing phases.", "r²SCAN can give a metal moments that are too large, or that the real one lacks, and can choose the wrong order."], "caution": "The crystal's structure or ground state is in some doubt; see the notes after the results.", "structure": {"cell": {"a": 4.172, "c": 5.987}, "sites": [["Ti", "2g", 0, 0.5, 0.2366], ["Fe", "1a", 0, 0, 0], ["Fe", "1c", 0.5, 0.5, 0.5], ["Co", "1b", 0.5, 0.5, 0], ["Pt", "1d", 0, 0, 0.5], ["Al", "2g", 0, 0.5, 0.7585]], "relaxed_in": "r²SCAN", "starting_structure": "a calculated one from the Open Quantum Materials Database"}, "values": {"filled_shells": {"Ti 3d": {"electrons_per_atom": 2.9, "centre_eV": -2.3, "lower_mark_eV": -5.3, "upper_mark_eV": -0.7}, "Fe 3d": {"electrons_per_atom": 7.0, "centre_eV": -1.51, "lower_mark_eV": -3.4, "upper_mark_eV": -0.5}, "Co 3d": {"electrons_per_atom": 7.9, "centre_eV": -2.19, "lower_mark_eV": -3.5, "upper_mark_eV": -0.9}, "Pt 5d": {"electrons_per_atom": 8.9, "centre_eV": -4.67, "lower_mark_eV": -6.0, "upper_mark_eV": -2.5}, "Al 3p": {"electrons_per_atom": 2.6, "centre_eV": -3.47, "lower_mark_eV": -6.3, "upper_mark_eV": -1.0}}, "states_at_the_fermi_level_per_eV_per_atom": 0.33, "mean_states_per_eV_per_atom_in_ranges_from_the_fermi_level": {"−1.5 to 0 eV": 1.17, "−0.3 to 0 eV": 0.42, "0 to 0.3 eV": 0.29, "0 to 1.5 eV": 0.48}, "shares_at_the_fermi_level_percent": {"Fe 3d": 44, "Ti 3d": 18, "Al 3p": 11, "Co 3d": 10, "Pt 5d": 7, "the rest": 9}, "states_at_the_fermi_level_per_eV_per_atom_of_its_element": {"Ti 3d": 0.24, "Fe 3d": 0.59, "Co 3d": 0.26, "Pt 5d": 0.2, "Al 3p": 0.15}}, "ground_state": {"method": "r²SCAN", "program": "our DFT code", "energy_above_hull_meV_per_atom": 9, "magnetic_order": "antiferromagnetic"}, "notes_on_the_results": {"notes": ["Within 1.5 eV of the Fermi level the density of states, per eV and atom and averaged over about 0.1 eV, is highest (1.64) at −1.45 eV. It stays above half of that from −2.73 to −0.33 eV, which reaches beyond those 1.5 eV. Within 1.5 eV of the Fermi level it is lowest (0.27) at +0.25 eV.", "The remaining notes are on the crystal's structure and ground state.", "In its magnetic order, a distortion strains the crystal by up to 0.9%, which is averaged out in the structure that is given."]}, "run_times": {"this_property": ["Our DFT code, r²SCAN single point with density of states (16 atoms, 6×6×6 k-mesh, 11×11×11 k-mesh for the density of states, spin-polarised): 4.3 min on 16 vCPUs (AMD EPYC)."]}}